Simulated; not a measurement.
{"formula": "MgRh2P2", "space_group": "I4/mmm", "property": "optical response and colour of a metal", "method": {"name": "r²SCAN", "program": "dft", "known_error": "In our tests on 21 metals, its reflectance near 633 nm missed the measured one by 4 percentage points in the median, but by 19 to 28 in copper, TiN and AuAl₂, and in an earlier test by 38 in VN."}, "notes": ["The spectrum is that of independent particles, without local fields or spin–orbit coupling. The free electrons' damping isn't calculated, but taken as 0.1 eV. The transitions between bands are smeared by 0.1 eV, and their lifetimes, which would smooth peaks and dips, are left out.", "A reflectance is a flat surface's at normal incidence, and the colour is that of its mirror reflection in daylight. They and ε are means over polarisations. The film is free-standing and has that mean ε, and the sunlight is AM1.5G. The sphere is far smaller than the wavelength, and a value for a range is a mean over photon energy. The dip is the lowest clear local minimum from 390 to 750 nm, and its place is only rough.", "The lowest plasmon is taken as the first energy at which ε₁ rises through zero with an ε₂ under 2, or under 5 if that zero is sharp. The strongest peak of energy loss can lie far higher."], "values": {"unscreened_plasma_energy_of_free_electrons_eV": 2.51, "least_unscreened_plasma_energy_over_polarisations_eV": 2.24, "polarisation_of_plasmon_and_onset": "along c", "lowest_plasmon_eV": 3.22, "interband_onset_eV": null, "width_of_clear_window_above_plasmon_eV": 0.0, "reflectance_percent": {"450 nm": 43, "550 nm": 51, "633 nm": 47, "650 nm": 46}, "permittivity_at_633_nm": {"ε1": 4.8, "ε2": 16}, "dip_in_reflectance": {"wavelength_nm": 650, "reflectance_percent": 46}, "interband_ε2": {"0.5 eV": 47, "0.75 eV": 36, "1 eV": 28, "1.25 eV": 23, "1.5 eV": 24, "2 eV": 16, "3 eV": 9.1, "5 eV": 9.4}, "colour_CIELAB": {"L*": 76, "a*": -7, "b*": 5, "C*": 9}, "sunlight_absorbed_by_an_opaque_piece_percent": 49, "daylight_through_a_10_nm_film_percent": 26, "width_of_hyperbolic_range_eV": 0.0, "absorption_of_a_small_sphere_in_water_um2_per_um3": {"400 to 700 nm": 16, "700 to 1350 nm": 5.7}, "mean_interband_ε2_from_800_to_2500_nm": 30}, "structure": {"cell": {"a": 4.006, "c": 9.21}, "sites": [["Mg", "2a", 0, 0, 0], ["Rh", "4d", 0, 0.5, 0.25], ["P", "4e", 0, 0, 0.3842]], "relaxed_in": "r²SCAN", "starting_structure": "a calculated one from the Alexandria database"}, "ground_state": {"method": "r²SCAN", "program": "dft", "energy_above_hull_meV_per_atom": 76, "magnetic_order": "none"}, "notes_on_the_results": {"notes": ["The free electrons' plasma energy is 2.51 eV (2.2 across c and 3.0 along c). The plasmon is given for light polarised along c, where the crystal conducts best. That polarisation's ε₁ first rises through zero at 0.66 eV, but with an ε₂ of 52 that is too damped to count as a plasmon. The lowest zero that is sharp, or has little loss, is the plasmon at 3.22 eV. By axis, the lowest plasmons are: none under 8 eV (a zero at 0.38 eV is too damped) across c and 3.22 eV (a zero at 0.66 eV is too damped) along c.", "Up to 8 eV, the mean ε₂ of the transitions between bands has a local peak of 13 at 3.3 eV. For light polarised along c, the ε₂ of the transitions between bands is already over 1 at 0.3 eV, the lowest energy that is looked at, so no onset is given. It is over 1 at the plasmon, so no clear window, in which it would stay under 1, opens there.", "At 633 nm, by axis, ε is 9.5 + 12i across c and −4.5 + 22i along c. Depending on the polarisation, it reflects 40% across c and 59% along c, a contrast of 19 points.", "Between 0.5 and 5 eV, a small sphere of it in water absorbs with its most prominent peak at 3.06 eV, where its cross-section for each volume is 32 μm² per μm³ and ε is −2.6 + 4.5i for the polarisation that absorbs most. By 5 eV that cross-section has risen further, to 50. The sphere's plasmon needs ε₁ near −3.5 and a small ε₂.", "From 4.74 eV to 6.69 eV, ε₁ is negative for one polarisation and positive for another, and that is the widest of several such stretches. But to count as hyperbolic it has to be larger in size than ε₂ in both, and no such range is 0.05 eV wide. Within that stretch it comes nearest at 5.88 eV, where ε is −1.4 + 7.2i across c and 2.5 + 6.9i along c."]}, "run_times": {"this_property": ["r²SCAN single point with independent-particle optics (5 atoms, 864 k-points, 62 bands, k·p interpolation between the k-points): 37 s on 4 vCPUs (AMD EPYC)."]}}